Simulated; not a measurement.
{"formula": "Ba4LaRu3O12", "space_group": "C2/m", "property": "phonon spectrum", "method": {"name": "harmonic phonons by finite displacements in r²SCAN", "program": "The DFT code for the forces and phonopy 4.13 for the interpolation, with our own scripts for the force constants and sums", "known_error": "In our tests of r²SCAN on magnetic insulators, mostly with a U, the highest optical frequency at Γ, without any longitudinal shift, was typically 1% from the measured one and at worst 35% (17 crystals), and the entropy, which lacks the spins' part, up to 22% too low (4)."}, "notes": ["The force constants are from frozen waves at 6 distinct wavevectors, on a superlattice that is at least 11 Å across.", "Its magnetic state has less symmetry than its space group, as has any distortion that comes with it, which can split modes, and where it makes two kinds of one named point, the softer is listed.", "The LO–TO splitting is from Born charges and ε∞ found by perturbation theory with PBEsol+U, on the crystal as relaxed in PBEsol+U, with a U of 3.5 eV on Ru, so the longitudinal modes and the highest frequency are less sure than the rest.", "The sums over the modes are given whether or not the crystal survives to each temperature, and leave out anharmonicity, thermal expansion and the spins' part.", "An instability between the calculated wavevectors could be missed, as could a weak one to a uniform strain.", "The Debye temperature is that of a Debye spectrum with the same mean frequency, and can lie far from the usual one, which rests on the sound waves.", "The dispersion's lines are in the reciprocal axes of the conventional cell, and run from Γ up to the wave that doubles the primitive cell. A point with * is interpolated, which is least sure for the lowest branches, and can make a real mode imaginary. At ζ = 0 the longitudinal modes have their shift for that direction.", "Wavevectors q are in the reciprocal axes of the conventional cell.", "The remaining notes are on the crystal's structure and ground state.", "r²SCAN can choose the wrong magnetic order, or give one to a crystal that really has none."], "caution": "The crystal's structure or ground state is in some doubt; see the notes after the results.", "values": {"has_imaginary_modes": false, "highest_frequency_cm-1": 773, "optical_frequencies_at_gamma_cm-1": [48, 56, 57, 71, 75, 78, 79, 85, 95, 96, 100, 103, 104, 112, 116, 120, 121, 134, 166, 170, 171, 179, 181, 189, 208, 218, 234, 237, 262, 274, 285, 303, 308, 309, 314, 328, 334, 350, 361, 377, 384, 413, 419, 465, 489, 499, 522, 533, 537, 562, 567, 576, 580, 582, 608, 643, 772], "frequencies_at_zone_boundary_cm-1": {"q = (0, 0, 1/2)": [31, 34, 44, 45, 56, 69, 70, 73, 78, 82, 90, 91, 99, 101, 103, 109, 110, 114, 115, 127, 133, 144, 164, 164, 173, 188, 196, 211, 237, 240, 247, 265, 283, 289, 296, 305, 311, 312, 329, 338, 356, 372, 377, 385, 413, 422, 489, 492, 505, 522, 532, 539, 564, 567, 575, 580, 582, 609, 727, 772], "q = (1, 0, 0)": [36, 42, 46, 61, 70, 80, 81, 82, 85, 88, 92, 102, 102, 104, 110, 121, 123, 127, 132, 139, 156, 169, 170, 176, 179, 180, 188, 220, 230, 241, 245, 273, 278, 282, 304, 306, 315, 323, 339, 349, 357, 362, 372, 387, 426, 432, 445, 472, 489, 523, 532, 552, 566, 572, 580, 583, 619, 639, 684, 747], "q = (1, 0, 1/2)": [45, 50, 54, 67, 69, 74, 77, 82, 82, 87, 88, 97, 103, 104, 110, 122, 124, 124, 134, 140, 152, 169, 174, 176, 177, 178, 193, 218, 227, 245, 245, 276, 284, 287, 301, 312, 313, 330, 336, 349, 354, 361, 372, 387, 423, 432, 448, 476, 489, 523, 536, 544, 566, 574, 583, 588, 607, 636, 696, 746], "q = (1/2, 1/2, 1/2)": [49, 52, 65, 69, 72, 72, 75, 79, 82, 83, 88, 91, 108, 110, 114, 116, 123, 133, 139, 152, 159, 162, 167, 175, 181, 187, 206, 216, 236, 241, 254, 275, 278, 280, 302, 306, 311, 315, 323, 343, 353, 360, 395, 399, 409, 412, 454, 480, 514, 516, 529, 544, 562, 576, 578, 586, 610, 637, 694, 745], "q = (1/2, 1/2, 0)": [49, 57, 64, 70, 70, 71, 76, 79, 83, 86, 91, 94, 105, 110, 116, 120, 126, 126, 142, 144, 146, 164, 168, 169, 186, 196, 208, 216, 229, 236, 258, 267, 282, 285, 291, 311, 319, 320, 324, 344, 353, 356, 393, 401, 410, 414, 454, 480, 512, 516, 533, 543, 563, 579, 580, 584, 601, 643, 697, 746]}, "dispersion_cm-1": {"(ζ, 0, 0)": {"ζ = 0": [0, 0, 0, 48, 56, 58, 71, 75, 78, 79, 85, 95, 96, 100, 103, 104, 114, 120, 121, 132, 134, 170, 171, 174, 181, 189, 208, 215, 219, 235, 237, 262, 276, 285, 308, 309, 312, 314, 328, 337, 350, 361, 377, 384, 413, 419, 466, 489, 499, 522, 533, 549, 567, 573, 578, 582, 608, 629, 692, 772], "ζ = 1/2*": [30, 34, 52, 58, 66, 78, 79, 81, 85, 86, 88, 92, 94, 100, 103, 107, 109, 120, 131, 138, 157, 161, 173, 179, 184, 189, 190, 219, 219, 237, 240, 272, 274, 281, 308, 310, 317, 322, 332, 342, 352, 362, 374, 386, 416, 425, 460, 488, 490, 523, 531, 547, 567, 577, 579, 584, 608, 634, 687, 765], "ζ = 1": [36, 42, 46, 61, 70, 80, 81, 82, 85, 88, 92, 102, 102, 104, 110, 121, 123, 127, 132, 139, 156, 169, 170, 176, 179, 180, 188, 220, 230, 241, 245, 273, 278, 282, 304, 306, 315, 323, 339, 349, 357, 362, 372, 387, 426, 432, 445, 472, 489, 523, 532, 552, 566, 572, 580, 583, 619, 639, 684, 747]}, "(0, ζ, 0)": {"ζ = 0": [0, 0, 0, 48, 56, 57, 71, 75, 79, 79, 85, 96, 100, 102, 104, 105, 112, 116, 121, 133, 140, 166, 171, 179, 180, 189, 201, 215, 218, 234, 237, 266, 274, 295, 303, 308, 309, 314, 329, 334, 349, 361, 377, 385, 413, 419, 465, 490, 499, 533, 537, 537, 562, 576, 580, 582, 608, 643, 674, 772], "ζ = 1/2*": [46, 55, 60, 66, 71, 73, 79, 82, 85, 86, 92, 98, 109, 112, 120, 122, 126, 129, 130, 137, 144, 156, 170, 177, 188, 198, 204, 215, 228, 236, 259, 269, 278, 289, 298, 301, 315, 321, 330, 344, 350, 354, 393, 400, 409, 413, 450, 480, 515, 517, 522, 551, 563, 571, 576, 596, 606, 643, 694, 744], "ζ = 1": [36, 42, 46, 61, 70, 80, 81, 82, 85, 88, 92, 102, 102, 104, 110, 121, 123, 127, 132, 139, 156, 169, 170, 176, 179, 180, 188, 220, 230, 241, 245, 273, 278, 282, 304, 306, 315, 323, 339, 349, 357, 362, 372, 387, 426, 432, 445, 472, 489, 523, 532, 552, 566, 572, 580, 583, 619, 639, 684, 747]}, "(0, 0, ζ)": {"ζ = 0": [0, 0, 0, 48, 56, 59, 71, 75, 78, 85, 86, 95, 96, 100, 103, 104, 115, 116, 120, 121, 134, 166, 170, 171, 181, 189, 202, 208, 219, 236, 237, 262, 279, 285, 308, 309, 311, 314, 328, 336, 360, 366, 377, 384, 413, 420, 485, 489, 500, 522, 533, 538, 563, 567, 576, 581, 582, 609, 745, 772], "ζ = 1/4*": [17, 18, 38, 48, 54, 62, 72, 76, 80, 82, 87, 92, 95, 102, 102, 104, 113, 115, 116, 126, 133, 161, 167, 167, 179, 188, 190, 209, 237, 237, 239, 264, 282, 283, 305, 307, 310, 313, 328, 337, 357, 369, 377, 384, 413, 421, 489, 489, 502, 522, 533, 539, 563, 567, 576, 580, 582, 609, 736, 773], "ζ = 1/2": [31, 34, 44, 45, 56, 69, 70, 73, 78, 82, 90, 91, 99, 101, 103, 109, 110, 114, 115, 127, 133, 144, 164, 164, 173, 188, 196, 211, 237, 240, 247, 265, 283, 289, 296, 305, 311, 312, 329, 338, 356, 372, 377, 385, 413, 422, 489, 492, 505, 522, 532, 539, 564, 567, 575, 580, 582, 609, 727, 772]}}, "density_of_states": {"bin_width_cm-1": 40, "percent_of_modes": [1, 11, 16, 9, 8, 6, 5, 8, 7, 4, 3, 2, 4, 4, 7, 3, 1, 2, 1, 0]}, "mean_frequency_cm-1": 284, "mean_frequency_by_element_cm-1": {"Ba": 86, "La": 151, "Ru": 258, "O": 368}, "debye_temperature_of_the_mean_frequency_K": 546, "widest_gap_cm-1": 28, "branch_groups": [{"branches": 44, "range_cm-1": [0, 401], "kinetic_energy_percent": {"O": 49, "Ba": 27, "Ru": 17}}, {"branches": 2, "range_cm-1": [407, 432], "kinetic_energy_percent": {"O": 91}}, {"branches": 6, "range_cm-1": [445, 552], "kinetic_energy_percent": {"O": 85, "Ru": 15}}, {"branches": 6, "range_cm-1": [561, 646], "kinetic_energy_percent": {"O": 92}}, {"branches": 2, "range_cm-1": [674, 773], "kinetic_energy_percent": {"O": 95}}], "zero_point_energy_meV_per_atom": 52.9, "vibrational_free_energy_meV_per_atom": {"50 K": 52, "100 K": 49, "200 K": 35, "298 K": 12, "600 K": -97, "1000 K": -298}, "vibrational_entropy_J_per_K_mol_atoms": {"50 K": 3.1, "100 K": 8.7, "200 K": 18.6, "298 K": 26.2, "600 K": 41.9, "1000 K": 54.2}, "isochoric_heat_capacity_J_per_K_mol_atoms": {"50 K": 5.6, "100 K": 11.0, "200 K": 17.5, "298 K": 20.6, "600 K": 23.6, "1000 K": 24.5}, "isochoric_specific_heat_at_298_K_J_per_g_K": 0.349, "mean_on_site_force_constant_N_per_m": {"Ba": 73, "La": 220, "Ru": 545, "O": 158}, "rms_displacement_along_one_axis_at_298_K_Å": {"Ba": 0.104, "La": 0.073, "Ru": 0.069, "O": 0.111}, "rms_displacement_along_one_axis_at_0_K_Å": {"Ba": 0.04, "La": 0.032, "Ru": 0.032, "O": 0.064}, "rms_displacement_by_axis_at_298_K_Å": {"Ba": {"a": 0.1, "b": 0.102, "c": 0.117}, "La": {"a": 0.075, "b": 0.075, "c": 0.069}, "Ru": {"a": 0.067, "b": 0.072, "c": 0.069}, "O": {"a": 0.108, "b": 0.117, "c": 0.108}}}, "structure": {"cell": {"a": 10.269, "b": 5.965, "c": 10.655, "beta": 111.03}, "sites": [["Ba", "4i", 0.1314, 0, 0.3952], ["Ba", "4i", 0.2716, 0, 0.837], ["La", "2a", 0, 0, 0], ["Ru", "2d", 0, 0.5, 0.5], ["Ru", "4i", 0.4276, 0, 0.2462], ["O", "4i", 0.2438, 0, 0.1132], ["O", "4i", 0.3773, 0, 0.6069], ["O", "8j", 0.0113, 0.2668, 0.8435], ["O", "8j", 0.1183, 0.2689, 0.6342]], "relaxed_in": "r²SCAN", "starting_structure": "a calculated one from the Materials Project"}, "ground_state": {"method": "r²SCAN", "program": "dft", "energy_above_hull_meV_per_atom": 3, "magnetic_order": "antiferromagnetic"}, "notes_on_the_results": {"notes": ["The optical frequencies at Γ are without the shift of the longitudinal modes, which takes none above the highest.", "The zone's boundary is listed only where a wave doubles the cell. The softest mode there has 36% of its kinetic energy on Ba, 24% on O, 21% on La and 19% on Ru, and moves the atoms mostly along a. O moves furthest.", "The forces are those of its calculated antiferromagnetic order at 0 K.", "The remaining notes are on the crystal's structure and ground state.", "In its magnetic order, a distortion shifts atoms by up to 0.02 Å, which is averaged out in the structure that is given.", "Without a U, the gap in r²SCAN of a compound with moments on an open d shell can be several times too narrow.", "The ground state leaves out spin–orbit coupling, which is strong on Ru, and can change or remove the moments, and with them the order and any gap."]}, "run_times": {"this_property": ["r²SCAN single point, 303 runs (spin-polarised): from 64 s (40 atoms, 96 k-points) to 5.9 min (80 atoms, 48 k-points) on 16 vCPUs, summing to 15 h.", "PBEsol+U single point, 2 runs (40 atoms, 16 k-points, spin-polarised): 27 to 34 s each on 4 vCPUs (AMD EPYC).", "PBEsol+U single point, 2 runs (40 atoms, 80 k-points, spin-polarised): 51 to 59 s each on 16 vCPUs (AMD EPYC).", "PBEsol+U search for the lowest filling of the orbitals (40 atoms, 6 k-points, spin-polarised, light settings): 7.1 min on 4 vCPUs (AMD EPYC).", "PBEsol+U relaxation (40 atoms, 36 k-points, spin-polarised, 9 steps): 61 s on 16 vCPUs (AMD EPYC).", "PBEsol+U single point with band energies, 2 runs (40 atoms, 80 k-points, spin-polarised): 60 s (bands at 44 k-points) and 2.7 min (bands at 87 k-points) on 16 vCPUs (AMD EPYC).", "PBEsol+U DFPT permittivity and Born charges with their ground state (40 atoms, 48 k-points, further k-points of its own for the field's response, spin-polarised): 7.2 min on 16 vCPUs (AMD EPYC).", "phonopy, phonon spectrum and thermal properties from given force constants (20 atoms): 9 s on 4 vCPUs (AMD EPYC).", "phonopy, phonon density of states from given force constants (20 atoms): 4 s on 4 vCPUs (AMD EPYC).", "phonopy, phonon dispersion from given force constants (20 atoms): 2 s on 4 vCPUs (AMD EPYC).", "Together these used 237 vCPU-hours."]}}